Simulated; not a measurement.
{"formula": "ZrTa2Co9", "space_group": "R-3m", "property": "plasma frequency and Fermi velocity", "method": {"name": "r²SCAN", "program": "The DFT code and BoltzTraP2 26.3.1", "known_error": "In our tests on 28 metals, its plasma frequencies missed the measured ones by 13% in the median and were mostly too high, most of all in the magnets Fe and FeSn, at 1.7 and 2.6 times the measured."}, "notes": ["BoltzTraP2 interpolated the bands from 1030 irreducible k-points. The sums over the Fermi surface are at 300 K, without spin–orbit coupling. The plasma frequency is Drude's, unscreened. All electrons are taken to have one mean free path λ, which isn't calculated. Correlations that make electrons heavier are left out.", "These are the figures of the magnetic order that is given, and can change much with that order.", "The remaining notes are on the crystal's structure and ground state.", "r²SCAN puts the magnetic metals Cr, Fe and Co too low in energy beside many of their compounds, so one that has been made can seem unstable, most of all where that element is among its competing phases.", "r²SCAN can give a metal moments that are too large, or that the real one lacks, and can choose the wrong order."], "structure": {"cell": {"a": 4.757, "c": 23.43}, "sites": [["Zr", "3a", 0, 0, 0], ["Ta", "6c", 0, 0, 0.1429], ["Co", "3b", 0, 0, 0.5], ["Co", "6c", 0, 0, 0.3342], ["Co", "18h", 0.1651, 0.8349, 0.2488]], "relaxed_in": "r²SCAN", "starting_structure": "a calculated one from the Alexandria database"}, "values": {"plasma_frequency_eV": 2.66, "rms_fermi_velocity_1e5_m_per_s": 1.74, "resistivity_times_mean_free_path_1e-16_ohm_m2": 14.1, "lowest_plasma_frequency_eV": 2.46, "highest_plasma_frequency_eV": 2.75, "resistivity_times_mean_free_path_along_best_axis_1e-16_ohm_m2": 13.2, "resistivity_times_mean_free_path_along_worst_axis_1e-16_ohm_m2": 16.7, "spin_polarisation_of_current_percent": 26}, "ground_state": {"method": "r²SCAN", "program": "dft", "energy_above_hull_meV_per_atom": 57, "magnetic_order": "ferromagnetic"}, "notes_on_the_results": {"notes": ["The plasma frequency is 2.75 eV in the ab plane and 2.46 along c, with a root mean square of 2.66.", "The resistivity times λ is 13.2 × 10⁻¹⁶ Ω m² in the ab plane and 16.7 along c, with a harmonic mean of 14.1.", "The mean plasma frequency is 2.11 eV for the majority spin and 1.61 eV for the minority spin, which add in squares. In these sums the two spins have 0.35 and 0.79 states per eV and atom, with root-mean-square velocities of 2.49 and 1.27 × 10⁵ m/s. With one relaxation time, the current's spin polarisation is 26%, in favour of the majority spin."]}, "run_times": {"this_property": ["r²SCAN single point with band energies, 10 runs (12 atoms, 784 k-points, spin-polarised): from 18 s (bands at 58 k-points) to 86 s (bands at 343 k-points) on 16 vCPUs, summing to 7.7 min.", "BoltzTraP2, band interpolation and Boltzmann transport, 4 runs (12 atoms): from 7 s (25 bands, 58 irreducible k-points) to 15 s (26 bands, 1,030 irreducible k-points) on 4 vCPUs (Intel Xeon), summing to 38 s.", "Together these used 2.1 vCPU-hours."]}}